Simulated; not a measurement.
{"formula": "NaBaVO4", "space_group": "Cmcm", "property": "Bader charges", "method": {"name": "r²SCAN, with Bader's analysis of the density", "program": "our DFT code", "known_error": "In our tests on over 100 crystals, our DFT code's and VASP's mean charges of an element differed by 0.01 e in the median, and by about 0.3 e at most, in perchlorates, where our DFT code's match a calculation with all the electrons."}, "notes": ["Sites are numbered by element in the order of the structure's list, and are given only where an element's atoms differ by 0.05 e or more.", "A Bader charge is not an oxidation state: in a salt it's usually smaller, and in an alloy it also counts how the atoms share the space.", "Our own script averages the atoms' charges, and gives any maximum of the density on a bond between two like atoms of a non-metal or metalloid to those atoms.", "The remaining notes are on the crystal's structure and ground state.", "In a chromate or an alkali metal's vanadate, the gap in r²SCAN can be too wide, as four were by 15 to 23% in our tests."], "structure": {"cell": {"a": 6.365, "b": 9.853, "c": 7.632}, "sites": [["Na", "4c", 0, 0.3327, 0.25], ["Ba", "4a", 0, 0, 0], ["V", "4c", 0, 0.6377, 0.25], ["O", "8f", 0, 0.2666, 0.5648], ["O", "8g", 0.2174, 0.5318, 0.25]], "relaxed_in": "r²SCAN", "starting_structure": "a calculated one from the Open Quantum Materials Database"}, "values": {"mean_charges_e": {"Na": 0.9, "Ba": 1.64, "V": 2.23, "O": -1.19}, "charges_of_unlike_sites_e": {"O1": -1.16, "O2": -1.23}, "mean_basin_volumes_Å3": {"Na": 10.1, "Ba": 24.8, "V": 7.8, "O": 19.2}}, "ground_state": {"method": "r²SCAN", "program": "our DFT code", "energy_above_hull_meV_per_atom": 80, "magnetic_order": "none"}, "run_times": {"this_property": ["Our DFT code, r²SCAN single point with Bader charges (14 atoms, 160 k-points): 21 s on 4 vCPUs (Intel Xeon)."]}}